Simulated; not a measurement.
{"formula": "La(CN2)Cl", "space_group": "P2_1/m", "property": "point defect", "of": {"defect": "S on Cl's site"}, "method": {"name": "r²SCAN supercell at one k-point, searched from several starting structures in PBEsol, corrected for its size, and set against HSE06's band edges", "program": "VASP 6.6.1, with our DFT code for the band edges and the permittivity, and pydefect 0.10.1 for the correction", "known_error": "Twenty-four acceptors' levels were 0.26 eV from measured ones on average, and mostly too deep; formation energies were 0.5 eV off for Schottky and Frenkel pairs, nearly all in halides, and a like calculation of neutral oxygen vacancies was 0.8 eV off."}, "notes": ["Charges from +1 to −1 were calculated, in a supercell of 60 atoms whose images lie 9.7 Å apart. There, at one mean-value k-point, away from Γ, VASP relaxed eleven defect structures with PBEsol, and then, with r²SCAN, the best at each charge that the defect held. A relaxation stops, often at its first step in the second functional, once it is predicted to gain under 4 meV more in the first or 8 meV in the second, and that gain is counted. One that runs out of steps may have up to 50 meV left. The size correction (after Kumagai and Oba) uses a static permittivity of 11.7 to 17.7 by axis.", "The remaining notes are on the crystal's structure and ground state.", "The gap in r²SCAN is typically 20 to 30% too narrow, by our tests."], "caution": "Some of these results are doubtful; see the notes after them.", "values": {"host_band_gap_eV": 4.66, "stable_charges": [1, 0, -1], "transition_levels": [{"charges": "+1/0", "above_valence_band_eV": 0.55, "below_conduction_band_eV": 4.11}, {"charges": "0/-1", "above_valence_band_eV": 1.04, "below_conduction_band_eV": 3.62}], "formation_energy_with_fermi_level_at_valence_band_top_eV": {"+1": 1.95, "0": 2.5, "-1": 3.55}, "formation_energy_with_fermi_level_in_mid_gap_eV": 1.22, "growth_for_these_energies": {"chemical_potentials_from_elements_at_0_K_eV": {"S": -2.21, "Cl": -2.79}, "in_equilibrium_with": ["elemental C", "solid La₂NCl₃ from the Materials Project", "solid La₂(CN₂)NCl from the Materials Project", "solid La₄NS₃Cl₃ from the Materials Project"]}, "unpaired_electrons": {"+1": 0, "0": 1, "-1": 0}, "capture_of_a_carrier": {"charge_before": 0, "captures": "electron", "zero_phonon_line_eV": 3.62, "relaxation_energy_eV": 0.9, "mean_phonon_energy_meV": 37, "huang_rhys_factor": 24.4, "classical_barrier_to_nonradiative_capture_eV": 2.04, "emission_peak_if_radiative_eV": 2.71, "emission_width_at_300_K_eV": 0.55}}, "structure": {"cell": {"a": 5.338, "b": 4.035, "c": 7.589, "beta": 100.43}, "sites": [["La", "2e", 0.1781, 0.25, 0.236], ["C", "2e", 0.3466, 0.25, 0.8588], ["N", "2e", 0.1225, 0.25, 0.881], ["N", "2e", 0.5676, 0.25, 0.841], ["Cl", "2e", 0.7445, 0.25, 0.4567]], "relaxed_in": "r²SCAN", "starting_structure": "a measured one from the Crystallography Open Database"}, "ground_state": {"method": "r²SCAN", "program": "our DFT code", "energy_above_hull_meV_per_atom": 0, "magnetic_order": "none"}, "notes_on_the_results": {"notes": ["Aligned by the mean electrostatic potential, HSE06's valence-band top lies 0.47 eV below r²SCAN's, and its conduction-band bottom 0.47 eV above r²SCAN's, whose gap is 3.72 eV with the supercell's settings. Unless it is said below, a deep level stays put while those edges move, so its depth changes by that edge's shift.", "At a charge of −1, it has 4 La at 2.94 to 3.04 Å, 2 C at 3.14 Å, 6 N at 3.26 to 3.50 Å and 4 Cl at 3.42 to 3.51 Å, where Cl had 4 La at 3.05 to 3.18 Å, 2 C at 3.10 Å, 6 N at 3.22 to 3.48 Å and 4 Cl at 3.36 to 3.45 Å. At a charge of 0, with one unpaired electron and 74% of the atoms' spin on one S, it has 2 C at 2.93 to 3.09 Å, 6 N at 3.02 to 3.63 Å, 4 La at 3.03 to 3.25 Å and 4 Cl at 3.36 to 3.51 Å, where Cl had 4 La at 3.05 to 3.18 Å, 2 C at 3.10 Å, 6 N at 3.22 to 3.48 Å and 4 Cl at 3.36 to 3.45 Å. At a charge of +1, it has 3 Cl at 2.08 to 3.60 Å, 3 La at 2.98 to 3.25 Å, 1 C at 3.07 Å and 5 N at 3.29 to 3.63 Å, where Cl had 4 La at 3.05 to 3.18 Å, 2 C at 3.10 Å, 6 N at 3.22 to 3.48 Å and 4 Cl at 3.36 to 3.45 Å (of which 1 La is now 3.74 Å away, 1 C is now 3.37 Å away, 1 N is now 3.57 Å away and 1 Cl is now 3.83 Å away), and lies 0.5 Å off the site, and one Cl atom has moved 0.7 Å towards the defect's site.", "By these energies the crystal can't form from Cl₂ and N₂ at 1000 K and 1 bar (−1.20 eV for Cl and −1.03 eV for N), so the growth that needs the least of those gases is taken, whether or not it is the best.", "At a charge of 0 the defect can capture an electron from the conduction-band bottom, which frees 3.62 eV. The atoms then move, by 3.7 amu^½ Å in mass-weighted distance, and give 0.90 eV to phonons, so the emission peaks at 2.71 eV. Of that relaxation, 0.34 eV is the correction for the cell's size, mostly for the ions' polarisation beyond it. The motion and its forces are only those within the cell. By the forces that set off that motion, the phonons' mean energy is 37 meV, and so the Huang–Rhys factor is 24. That makes the band 0.43 eV wide at half its height in the cold, and 0.55 eV at 300 K. The two states' parabolas cross 2.0 eV up, which is the classical barrier to capture without light. Any error in HSE06's gap passes into these energies. Stiff modes rule the phonons' mean energy, so the Huang–Rhys factor is a lower bound. In our tests in GaN, this method's emission peaks were 0.15 to 0.9 eV too low.", "Much of the conduction-band bottom lies on La, whose 4f levels r²SCAN misplaces, so the defect's levels are less sure than usual.", "With the Fermi level less than 1.11 eV below the conduction-band bottom its energy is below zero, so it would form until it had pushed the Fermi level back.", "By this method, the last hole at a charge of +1 is bound hardly more deeply, if at all, than one that traps itself in the perfect crystal, which gains 0.41 eV with its self-interaction avoided. So it may belong or pass to the host, and that charge may not be stable. Only the nearest neighbours are listed, so longer bonds may be left out. HSE06 often makes so wide a gap too narrow, by a few tenths of an eV or, in the widest, by over 2 eV, so levels may lie further from one edge or both than is given, and one just inside the true gap may be missed. The edges' error also passes into the formation energies of charged states, and of those with a shallow or localised carrier."]}, "run_times": {"this_property": ["Our DFT code, r²SCAN single point (10 atoms, 60 k-points): 7 s on 4 vCPUs (Intel Xeon 6975P-C).", "Our DFT code, HSE06 single point with band energies (10 atoms, 36 k-points, bands at 3 k-points): 48 s on 16 vCPUs (Intel Xeon).", "Our DFT code, r²SCAN single point with band energies (10 atoms, 120 k-points, bands at 4 k-points): 4 s on 4 vCPUs (AMD EPYC).", "Our DFT code, r²SCAN DFPT Γ-point phonons, permittivity and Born charges with their ground state (10 atoms, 60 k-points, further k-points of its own for the field's response): 21 s on 16 vCPUs (AMD EPYC).", "pydefect, finite-size charge corrections, 13 runs: 2 to 4 s each on 4 vCPUs, summing to 33 s.", "Its runs, timed or not, include those on the perfect crystal, and any on an element, but not those behind its hull of competing phases."]}}